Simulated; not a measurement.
{"formula": "LaCuW2O8", "space_group": "P-1", "property": "Seebeck coefficient against doping and temperature", "of": {"carriers": "holes"}, "method": {"name": "Boltzmann equation at a constant relaxation time, on HSE06's bands with spin–orbit coupling, as our own script fitted them to its levels and r²SCAN's", "program": "The DFT code and BoltzTraP2 26.3.1", "known_error": "In our only tests with gaps over 1 eV in r²SCAN, on three oxides and TiCoSb, whose gaps reach 2.2 eV, it fell short of all 14 measured coefficients, typically by a third."}, "notes": ["BoltzTraP2 interpolated the bands from 203 k-points that symmetry leaves distinct, and misses further points near the edges by about 1 meV.", "Each mass is that of one parabolic band with as many holes and the same conductivity or Seebeck coefficient.", "While one sign of carrier conducts, the coefficient depends on how the relaxation time changes with energy, and not on its length. The second set of values has scattering in proportion to the density of states, which in doped crystals missed measurements by more, nearly always falling short, and sometimes had the wrong sign.", "The highest power factor is sought among the dopings of 10¹⁷ to 10²¹ per cm³ that give the coefficient the carriers' own sign, and leave the Fermi level within 0.5 eV of the gap.", "Doping only moves the Fermi level in the static crystal's bands, which is crude at 10²¹ per cm³. Phonon drag and polarons are left out, and whether the crystal can be so doped or so heated isn't calculated.", "The remaining notes are on the crystal's structure and ground state.", "r²SCAN binds monovalent Cu in oxides too weakly against divalent Cu and the metal, by about 0.1 eV for each Cu atom in our test against measurement. So it makes Cu₂O unstable against CuO and Cu, though the real one is stable.", "r²SCAN puts Cu's and Ag's filled d levels too high, so such a compound's gap is typically 0.8 to 1.5 eV too narrow, and can close."], "caution": "Some of these results are doubtful; see the notes after them.", "values": {"net_doping_per_cm3": [1e+18, 1e+19, 1e+20, 1e+21], "seebeck_coefficient_microvolt_per_K": {"300 K": [688, 490, 292, 102], "600 K": [751, 552, 354, 157], "900 K": [779, 581, 382, 182]}, "seebeck_coefficient_with_scattering_by_density_of_states_microvolt_per_K": {"300 K": [656, 458, 260, 63], "600 K": [720, 521, 323, 126], "900 K": [758, 560, 361, 163]}, "seebeck_coefficient_by_axis_microvolt_per_K": {"best conducting": {"300 K": [691, 493, 295, 106], "600 K": [752, 554, 356, 158], "900 K": [779, 580, 382, 181]}, "second": {"300 K": [680, 482, 283, 90], "600 K": [745, 547, 349, 153], "900 K": [780, 582, 383, 185]}, "third": {"300 K": [719, 522, 329, 178], "600 K": [803, 605, 406, 208], "900 K": [813, 614, 415, 212]}}, "conductivity_over_relaxation_time_1e18_per_ohm_m_s": {"300 K": [0.0065, 0.065, 0.64, 5.1], "600 K": [0.0039, 0.039, 0.38, 3.2], "900 K": [0.0026, 0.026, 0.26, 2.3]}, "conductivity_over_relaxation_time_by_axis_1e18_per_ohm_m_s": {"best conducting": {"300 K": [0.014, 0.14, 1.3, 11], "600 K": [0.0084, 0.084, 0.82, 7.0], "900 K": [0.0056, 0.056, 0.56, 4.9]}, "second": {"300 K": [0.0057, 0.057, 0.56, 4.2], "600 K": [0.0032, 0.032, 0.32, 2.6], "900 K": [0.0021, 0.021, 0.21, 1.8]}, "third": {"300 K": [0.00013, 0.0013, 0.012, 0.12], "600 K": [0.00011, 0.0011, 0.011, 0.11], "900 K": [9.4e-05, 0.00094, 0.0093, 0.089]}}, "fermi_level_below_the_valence_band_top_eV": {"300 K": [-0.16, -0.1, -0.03, 0.05], "600 K": [-0.37, -0.25, -0.13, 0.0], "900 K": [-0.6, -0.42, -0.24, -0.05]}, "conductivity_mass_in_electron_masses": {"300 K": [4.3, 4.3, 4.4, 5.5], "600 K": [7.2, 7.2, 7.4, 8.7], "900 K": [11, 11, 11, 12]}, "seebeck_mass_in_electron_masses": {"300 K": [4.5, 4.5, 4.4, 3.7], "600 K": [3.7, 3.7, 3.6, 3.3], "900 K": [3.1, 3.0, 3.0, 2.7]}, "highest_power_factor_over_relaxation_time_1e10_W_per_m_K2_s": {"300 K": 7.3, "600 K": 8.4, "900 K": 7.6}, "doping_at_that_power_factor_per_cm3": {"300 K": 4e+20, "600 K": 7e+20, "900 K": 8e+20}, "seebeck_coefficient_at_that_power_factor_microvolt_per_K": {"300 K": 182, "600 K": 193, "900 K": 199}, "gap_of_these_bands_eV": 2.64}, "structure": {"cell": {"a": 7.235, "b": 7.453, "c": 7.653, "alpha": 115.33, "beta": 115.44, "gamma": 90.98}, "sites": [["La", "2i", 0.1797, 0.2823, 0.4537], ["Cu", "2i", 0.2252, 0.6914, -0.0341], ["W", "2i", 0.2703, 0.2999, 0.0312], ["W", "2i", 0.3565, 0.9002, 0.7074], ["O", "2i", 0.052, 0.3092, 0.0883], ["O", "2i", 0.1495, 0.9962, 0.8041], ["O", "2i", 0.1802, 0.6476, 0.5567], ["O", "2i", 0.1987, 0.371, 0.8189], ["O", "2i", 0.2942, 0.9856, 0.5136], ["O", "2i", 0.3883, 0.1683, 0.2531], ["O", "2i", 0.4611, 0.5292, 0.2636], ["O", "2i", 0.4814, 0.8261, 0.0116]], "relaxed_in": "r²SCAN", "starting_structure": "a measured one from the Crystallography Open Database"}, "ground_state": {"method": "r²SCAN", "program": "dft", "energy_above_hull_meV_per_atom": 13, "magnetic_order": "none"}, "notes_on_the_results": {"notes": ["The bands are r²SCAN's, corrected by a fit to HSE06's own levels at 37 k-points. Near the edges the fit misses a point that is left out of it by about 3 meV, on average.", "The bands have a gap of 2.64 eV, against a gap of 1.45 eV in r²SCAN with spin–orbit coupling. HSE06 places f bands only roughly, so these results would be unreliable if the narrow f bands of La lay near a band edge, which this calculation doesn't tell.", "Within 0.3 eV of their top, the valence bands have maxima at the zone-boundary point k = (0, 0.5, 0) (one valley) and at the zone-boundary point k = (0, 0.5, 0) (one valley, 0.10 eV lower). Here k is in the reciprocal axes of the conventional cell. Valleys with a barrier of under 15 meV between them count as one.", "The values without an axis are for grains of all orientations side by side. In so low a symmetry the axes are the conductivity's principal ones, which are found anew at each doping and temperature. It can conduct under 5% as well along the third as it does at best, so the coefficient there is of little use."]}, "run_times": {"this_property": ["r²SCAN+SOC single point with band energies, 6 runs (24 atoms, 36 k-points): from 23 s (bands at 7 k-points) to 56 s (bands at 63 k-points) on 16 vCPUs (AMD EPYC), summing to 4.4 min.", "Gaussian-process model of a hybrid's correction to the bands, 3 runs: 2 to 3 s each on 4 vCPUs (AMD EPYC), summing to 7 s.", "HSE06+SOC single point with band energies, 4 runs (24 atoms, 12 k-points, light settings): from 78 s (bands at 6 k-points) to 88 s (bands at 9 k-points) on 32 vCPUs (AMD EPYC), summing to 5.5 min.", "BoltzTraP2, band interpolation and Boltzmann transport (24 atoms, 17 bands, 203 irreducible k-points): 4 s on 4 vCPUs (AMD EPYC).", "BoltzTraP2, band interpolation and search for valleys (24 atoms, 17 bands, 203 irreducible k-points): 2 s on 4 vCPUs (AMD EPYC).", "Together these used 4.1 vCPU-hours."]}}